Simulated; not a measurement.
{"formula": "CaHAsO4·H2O", "space_group": "Pbcn", "property": "refractive index and optical absorption", "method": {"name": "r²SCAN+rVV10 by independent particles, moved to HSE06's gap, without excitons, local fields, phonons or spin–orbit coupling", "program": "dft", "known_error": "In our tests on 54 crystals with direct gaps over 1.2 eV, it missed the refractive index measured below the gap by 3% on average, while Abbe numbers were about a quarter too high, and absorption near the edge was often only half the measured."}, "notes": ["Local fields would lower the index and the absorption most for light polarised perpendicular to its layers. In our tests on four layered semiconductors, that index less the one within the layers was 0.2 to 0.6 too high, so a large birefringence may be half the real one, and a small one many times too small or of the wrong sign.", "The onsets share the error of HSE06's gap. In our tests on 19 crystals other than halides to which it gave over 6 eV, HSE06 missed the measured gap, mostly an edge of absorption, by 0.65 eV on average, and was usually too narrow.", "The remaining notes are on the crystal's structure and ground state.", "The gap in r²SCAN+rVV10 is typically 20 to 30% too narrow, by our tests."], "values": {"refractive_index_at_long_wavelengths": 1.63, "electronic_permittivity": 2.67, "refractive_index_at_589_nm": 1.65, "refractive_index_at_589_nm_by_polarisation": {"along a": 1.63, "along b": 1.67, "along c": 1.65}, "birefringence_at_long_wavelengths": 0.035, "birefringence_at_589_nm": 0.036, "abbe_number": 62, "onset_of_direct_absorption_at_1_per_μm_eV": 6.52, "onset_above_band_gap_eV": 0.24, "onset_of_direct_absorption_at_10_per_μm_eV": 7.18, "direct_absorption_at_589_nm_per_μm": 0, "efficiency_of_an_ideal_solar_cell_0.5_μm_thick_by_direct_absorption_percent": 0.0}, "measured": ["Measured: refractive index 1.602 (haidingerite, at 589 nm, single value).", "Measured: refractive index 1.6 (haidingerite)."], "structure": {"cell": {"a": 6.877, "b": 7.885, "c": 15.766}, "sites": [["Ca", "8d", 0.1238, 0.1844, 0.0459], ["H", "8d", 0.0841, 0.1254, 0.6498], ["H", "8d", 0.172, 0.0126, 0.2137], ["H", "8d", 0.1857, 0.236, 0.3118], ["As", "8d", 0.1258, 0.4393, 0.8875], ["O", "8d", 0.0438, 0.303, 0.577], ["O", "8d", 0.0448, 0.3677, 0.364], ["O", "8d", 0.1074, 0.0051, 0.6595], ["O", "8d", 0.2037, 0.0626, 0.465], ["O", "8d", 0.2181, 0.3533, 0.7943]], "relaxed_in": "r²SCAN+rVV10", "starting_structure": "a measured one from the Crystallography Open Database"}, "ground_state": {"method": "r²SCAN+rVV10", "program": "dft", "energy_above_hull_meV_per_atom": 5, "magnetic_order": "none"}, "notes_on_the_results": {"notes": ["Every transition is moved up by 1.30 eV, which makes the least direct gap 6.28 eV, as in HSE06. That is also its band gap.", "The transition across r²SCAN+rVV10's least direct gap, at Γ, is weak: its Kane energy 2|p|²/m is 0.39 eV, as a mean over polarisations (1.2 along a, 0.00 along b and 0.00 along c). The first transition at that point whose mean Kane energy is 1 eV or more lies 0.51 eV higher.", "Some polarisation reaches 1 per μm at 6.38 eV, and at 6.80 eV all of them do, a spread of 0.42 eV. By axis, it is first reached at 6.38 eV along a, 6.59 eV along b and 6.80 eV along c.", "Up to 13 eV, the mean ε₂, smoothed by 0.1 eV, has peaks of 1.6 at 8.4 eV, 3.1 at 10.0 eV, 3.0 at 10.8 eV and 2.8 at 12.2 eV."]}, "run_times": {"this_property": ["HSE06 single point with band energies (80 atoms, 8 k-points, bands at 5 k-points): 63 s on 32 vCPUs (Intel Xeon).", "r²SCAN+rVV10 single point with independent-particle optics (80 atoms, 24 k-points, 12-point k-mesh for the optics, 473 bands, k·p interpolation between the k-points): 5.7 min on 16 vCPUs (Intel Xeon).", "r²SCAN+rVV10 single point with independent-particle optics (80 atoms, 24 k-points, 1 k-point for the optics, 173 empty bands): 45 s on 16 vCPUs (AMD EPYC).", "Together these used 2.3 vCPU-hours."]}}